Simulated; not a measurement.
{"formula": "NaCr5Se8", "space_group": "C2/m", "property": "magnetocrystalline anisotropy and orbital moments", "method": {"name": "r²SCAN with spin–orbit coupling, in the projected form, by second variation, without the spins' canting", "program": "dft", "known_error": "On insulators with first-row d³ or high-spin d⁵ ions in our tests, it missed the measured anisotropy by up to 0.35 meV per magnetic atom. On eight of those in the DFT code, second variation missed by up to 0.13 meV, which was half of that crystal's measured value, and gave the wrong sign for one with a tiny anisotropy. r²SCAN has no unique form for spins that can tilt. On 60 random magnets with small cells, in the DFT code but with older PAW data and coarser k-meshes, the spin–orbit part in its multicollinear form, which we trust less, differed from the projected form's by a median of 21%, and had the other sign for 6."}, "notes": ["The anisotropy is for 0 K, and includes the dipolar energy. We haven't tested the orbital moments against measurements.", "An element's sites are numbered as they come in the structure.", "The remaining notes are on the crystal's structure and ground state.", "r²SCAN can choose the wrong magnetic order, or give one to a crystal that really has none."], "caution": "Some of these results are doubtful; see the notes after them.", "structure": {"cell": {"a": 19.059, "b": 3.664, "c": 8.987, "beta": 106.44}, "sites": [["Na", "2a", 0, 0, 0], ["Cr", "2d", 0, 0.5, 0.5], ["Cr", "4i", 0.1561, 0, 0.4664], ["Cr", "4i", 0.2044, 0, 0.8338], ["Se", "4i", 0.0774, 0, 0.6475], ["Se", "4i", 0.2629, 0, 0.3469], ["Se", "4i", 0.3303, 0, 0.0119], ["Se", "4i", 0.4211, 0, 0.6892]], "relaxed_in": "r²SCAN", "starting_structure": "a calculated one from the Materials Project"}, "values": {"anisotropy_constant_MJ_per_m3": 0.009, "anisotropy_energy_meV_per_magnetic_atom": 0.0034, "easy_axis": "[−0.37 0 1]", "hard_axis": "b", "direction_is_clear_of_the_known_error": false, "spin_magnetisation_T": 0.58, "orbital_moments_μB": {"spins along [−0.37 0 1]": {"Cr1": -0.002, "Cr2": 0.002, "Cr3": 0.003, "Se1": 0.005, "Se2": 0.004, "Se3": 0.008, "Se4": 0.008}, "spins along [0.54 0 1]": {"Cr1": 0.005, "Cr2": 0.002, "Cr3": 0.0, "Se1": 0.007, "Se2": 0.004, "Se3": 0.008, "Se4": 0.008}}}, "ground_state": {"method": "r²SCAN", "program": "dft", "energy_above_hull_meV_per_atom": 15, "magnetic_order": "ferromagnetic"}, "notes_on_the_results": {"notes": ["Spin–orbit coupling is added to the collinear state by second variation. In r²SCAN the spin moments within atomic spheres are Cr1 2.87, Cr2 2.95, Cr3 2.91, Se1 −0.11, Se2 −0.09, Se3 −0.14, Se4 −0.11 μB. Without spin–orbit coupling, and on a rough k-mesh, the gap is about 0.6 eV.", "The easiest direction comes out as [−0.37 0 1]. Spins along [0.54 0 1] cost 0.0034 meV per magnetic atom more, and along b, the hardest, 0.0159. The barrier between the first two is K = 0.0090 MJ/m³, to within about 0.0004 from the k-points and their smearing. K is less than semilocal functionals usually miss by in an insulator, so which direction is easier isn't settled.", "In meV per magnetic atom, the energy along [0.54 0 1] less that along [−0.37 0 1] is made of +0.0070 from spin–orbit coupling in second variation and −0.0036 from the dipolar fields between the atoms (without a sample's shape). Half the change in each element's spin–orbit energy is Na +0.0000, Cr +0.0214, Se −0.0144. That splits what two elements cause together equally between them, and would add up to the first part if second order were exact.", "Orbital moments are means over a site's atoms, projected on orthogonalised (Löwdin) atomic orbitals, in second variation, and positive where parallel to the atom's spin.", "The anisotropy field 2|K|/M would be 0.0389 T and the hardness 0.18, but no field, magnetic hardness or energy product is given as a value, since K's sign isn't settled.", "The elements' parts nearly cancel, so second variation may be far off a self-consistent result.", "The dipolar part is summed over the spin density of the run without spin–orbit coupling. It leaves out each atom's field on itself, taking an atom to be all the points that lie nearest to it. With touching spheres as the atoms, it would be −0.0031 meV per magnetic atom, in place of −0.0036.", "In its projected form, r²SCAN sees the spin density only along the direction that is being tested, so a tilt of the spins away from that direction has no exchange field. Symmetry lets the spins cant when they lie along some of these directions. The projected form leaves out the energy of that canting, which can exceed the whole anisotropy, and reverse its sign. Second variation in the multicollinear form, which includes canting but can also give an ion a false anisotropy, above all one of spin ½, would make the whole energy along [0.54 0 1] less that along [−0.37 0 1] +0.0083 meV per magnetic atom, in place of +0.0034.", "The finest k-mesh has 480 points, with a smearing of 0.05 eV. The directions are compared by their free energies at that smearing. The PAW data and the cutoff, of 528 eV, are the defaults of the DFT code.", "The remaining notes are on the crystal's structure and ground state.", "Without a U, the gap in r²SCAN of a compound with moments on an open d shell can be several times too narrow."]}, "run_times": {"this_property": ["r²SCAN single point (14 atoms, 60 k-points, spin-polarised): 75 s on 4 vCPUs (Intel Xeon).", "NumPy and SciPy, dipolar sum over the spin density: 29 s on 4 vCPUs (Intel Xeon).", "r²SCAN single point with force-theorem magnetic anisotropy, continued from the converged state, 3 runs (14 atoms, 60 k-points, spin-polarised): from 3.8 min to 14 min (480-point k-mesh for the non-self-consistent bands) on 4 vCPUs (Intel Xeon), summing to 30 min.", "Together these used 2.1 vCPU-hours."]}}